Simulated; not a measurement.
{"formula": "Ba5PtAs2O", "space_group": "Cmc2_1", "property": "band gap", "method": {"name": "HSE06, without phonons or spin–orbit coupling, but for the values that name the coupling", "program": "dft", "known_error": "We have no test on such crystals, and in our tests on nine compounds of Pd, Pt or Ir without moments, none an oxide, fluoride or chloride, HSE06 missed the measured gap by 0.3 eV on average, either way."}, "notes": ["HSE06's band edges were sought on its k-mesh, at points where the ground state's bands lie at or near their edges, and where its own levels pointed to a narrower gap. So a place that symmetry doesn't fix is usually taken from those bands, and is only rough.", "The change that spin–orbit coupling makes to the gap is from HSE06 made self-consistent with it.", "Coordinates of k are in the reciprocal axes of the conventional cell."], "values": {"band_gap_eV": 1.27, "gap_type": "indirect, but nearly direct", "valence_top_at": "near k = (0, 1, 0.3)", "conduction_bottom_at": "near k = (0, 0.67, 0.33)", "least_direct_gap_eV": 1.29, "least_direct_gap_at": "near k = (0, 1, 0.3)", "band_gap_with_spin_orbit_eV": 1.19, "least_direct_gap_with_spin_orbit_eV": 1.21}, "structure": {"cell": {"a": 4.739, "b": 18.629, "c": 13.113}, "sites": [["Ba", "4a", 0, 0.0175, 0], ["Ba", "4a", 0, 0.1491, 0.2494], ["Ba", "4a", 0, 0.1649, 0.613], ["Ba", "4a", 0, 0.2158, 0.9266], ["Ba", "4a", 0, 0.4814, 0.2399], ["Pt", "4a", 0, 0.3128, 0.2735], ["As", "4a", 0, 0.3596, 0.569], ["As", "4a", 0, 0.3926, 0.9347], ["O", "4a", 0, 0.0278, 0.6741]], "relaxed_in": "r²SCAN+rVV10", "starting_structure": "a calculated one from the Alexandria database"}, "ground_state": {"method": "r²SCAN+rVV10", "program": "dft", "energy_above_hull_meV_per_atom": 52, "band_gap_eV": 1.0, "band_gap_with_spin_orbit_eV": 0.91, "magnetic_order": "none"}, "notes_on_the_results": {"notes": ["At their nearest, the two edges' k-points lie 0.11 Å⁻¹ apart."]}, "run_times": {"this_property": ["HSE06 single point with band energies (18 atoms, 24 k-points, bands at 6 k-points): 53 s on 32 vCPUs (AMD EPYC).", "HSE06 single point with band energies (18 atoms, 10 k-points, bands at 2 k-points): 30 s on 16 vCPUs (AMD EPYC).", "HSE06+SOC single point with band energies (18 atoms, 10 k-points, bands at 2 k-points): 2.6 min on 32 vCPUs (AMD EPYC).", "Together these used 2.0 vCPU-hours."]}}